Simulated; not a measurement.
{"film": "Mo5Si3", "face": "Mo₅Si₃(110)", "precursor": "Mo((CH3)3CN)2(N(CH3)2)2", "co_reactants": ["SiH2I2"], "about": "A calculated cycle of thermal atomic layer deposition (ALD), in growth on one face of the film itself, so it says nothing of nucleation on another material. Its values are calculated, and use a measurement only where they say so. The precursor and the process may never have been tried, and volatility wasn't calculated. * marks an adsorbed species, (g) a gas and (s) a solid. Formulas show which atoms are joined, and no multiple bonds.", "caveat": "In rev-vdW-DF2's tests of this slab with Cl, CO and an adatom, a finer k-mesh than the energies' moved an energy of adsorption by up to 0.01 eV (0.7%), a wider cell (where the site was the same) by 0.010 eV (0.5%), and more held layers by 0.11 eV (5.8%), where the percentages are of those energies' mean size.", "series": ["Thermal ALD on Mo₅Si₃(110) with SiH2I2, in which the metal's precursor changes", "Thermal ALD on Mo₅Si₃(110) from Mo((CH3)3CN)2(N(CH3)2)2, in which the co-reactant changes", "Thermal ALD from Mo((CH3)3CN)2(N(CH3)2)2 and SiH2I2, in which the film or its face changes"], "conditions": "Mo((CH3)3CN)2(N(CH3)2)2 at 10 Pa for 2 s, then SiH2I2 at 100 Pa for 10 s, each followed by 5 s in vacuum.", "method": {"slab": "The slab was cut from the crystal at rev-vdW-DF2's lattice (a = 9.661, c = 4.905 Å), and is 6.8 Å thick, with its lowest 39% of atoms held and Si outermost. In rev-vdW-DF2 it had the lowest surface energy of 18 endings of 3 low-index faces that aren't polar, each in its smallest cell, at chemical potentials midway between those of the film's equilibria with its two neighbouring solids.", "dft": "Plane-wave PAW DFT in our DFT code. Each adsorbed fragment and each step was calculated alone on a slab about 11 to 14 Å wide. Learned potentials proposed poses and paths, and rev-vdW-DF2 gave the structures and the adsorbates' harmonic vibrations. r²SCAN+rVV10, optB88-vdW and RPBE are single points on those. optB88-vdW is close kin to rev-vdW-DF2, so their agreement shows little. RPBE has no dispersion, and can leave a molecule unbound on those structures, which acts as a false barrier to its landing, so its kinetics means little for bulky precursors.", "network": "The steps were listed by rule: the loss of each ligand, the scissions of small fragments, chosen transfers of H and of ligands, and the ways to volatile products. A step outside that list may be faster. A metal complex or silane that any of our cycles doses is taken only in the pose in which it lands, even where a step makes it on the face. Some have a form that is lower by 0.2 to about 2 eV, so such a step can be far too slow. A larger ligand breaks down only by the one or two routes that a rough search with the learned potential PET-MAD found easiest, and takes H in one order. That choice matters: for one Ru precursor, adding other cycles' carbon fragments cut the growth 7 to 600 times, and the precursor's own deposition thousands of times.", "rates": "Harmonic transition-state theory, on the adsorbates' own modes less a saddle's lowest, with those under 50 cm⁻¹ raised to that, and ideal gases with their full entropy. There's no tunnelling, and equivalent paths count once. Diffusion and a molecule's landing in its adsorbed state are assumed to have no barrier. An atom joins or leaves a solid, with no barrier, as a bare adatom. On a flat face a lone one usually lies well above the solid, so the last ligand may leave more easily at a real step or island. A metal atom can also do so with one of the face's O, as at a kink, and in a further run with one halogen. Either can give etching, which may or may not be real. Where DFT's layers of a compound film's own elements, or of Al or Zn, gather into islands, atoms also pass straight between those and the solids, which can speed etching as well as growth, though a step's values are a lone adatom's. Other atoms first have to leave theirs.", "simulation": "Our own mean-field rate equations, with 15 sites a nm² and nothing fitted to measurements, ran from the clean face for up to 100 cycles. Residues can go on building up for thousands, so even a growth that isn't marked as still changing may later fall, or stop. By-products never return, one with a metal, Si or B but no C or H leaves no faster than its vapour pressure in that functional allows (where it isn't also a reactant, and the calculated solids and 100 Pa of O2 can make it up; RPBE's is often many powers of ten above the others', and can give false etching), and the face keeps its structure. In a cycle, residues stay on top and block the face, and a solid that their chemical potentials favour is only noted. The precursor was also run by itself, on the steps that all its cycles on this face share, and once more with its metal's carbides, nitrides, oxides and phosphides free to grow and one atomic layer of the film within reach. Any carbon of its own can also become graphite, with no barrier, in a third such run, and in no other. In those three its own O, and its N except on a nitride, are crowded as its other fragments are. No other solid has a surface of its own, so the model can miss the growth of an oxide that ends a real window. The cycles ended sooner only where they repeated exactly, or were very slow to integrate. Any others are marked as still changing if their deposit varied by over 5% plus 0.005 atoms a nm² in the last 30, unless they swing. A swing's mean can depend on the time steps. The metal and each calculated compound of the film's two elements can grow, with no barrier to nucleation or to mixing, though a bare metal atom reaches a compound only through its pure solid, and one atomic layer of the earlier film can react in each cycle, or in the whole of a reactant's run by itself. Many windows rest on that depth. Si or B that nothing takes up stays adsorbed, so its dose limits itself by assumption. Bare foreign adatoms that are under 1e-20 a site name no solid, unless the face also holds islands of them, or bare carbon chains.", "crowding": "A fragment's binding weakens as in DFT's layers of it, or of one with the same two or more atoms other than H, and steeply beyond the densest, which a small cell can make too sharp for a large ligand. Any other, and NH3, is raised by the layer's spreading pressure times its van der Waals footprint, and if it's volatile by at most its binding. Any attraction in DFT's layers is left out, unless single atoms gather into islands. A gas with a calculated vapour pressure counts as volatile above 1e-4 Pa, a sharp switch that can itself start or stop the growth. Only this cycle's own layers lend their curves, so another cycle on this face may crowd the same fragment differently. A molecule that may lie on top of the layer takes almost no room, so one that evaporates slowly can pile up past a layer. A metal complex's saddle is raised as its reactants are, and any other by the mean of its two sides. There are no hydrogen bonds between unlike species, so NH3 and H2O are hindered too much. In 5678 of our rev-vdW-DF2 calculations of a fragment or a saddle in a layer of another, made after this rule was chosen, the mean rise was 0.52 eV, and 0.80 eV by this rule, whose mean error was 0.50 eV (77% of the rises' mean size). 40% of those layers were of O, CO, Cl or F, and 75% on pure metals. A full layer can jam, since a step's products need their whole size in it, which can give a false lack of growth. Growth can be very sensitive to those sizes: making one residue 7% smaller cut one cycle's a hundredfold, and giving fragments that differ only in H their own sizes, in place of one, moved some onsets by over 200 K, in several functionals alike. The model also assumes that H crowds only H, that bare metal atoms crowd only each other, that a co-reactant's own O, N, halogen, Si, B, Al or Zn species crowd only each other (but for O beside a halide or oxide precursor), and that all the rest crowd each other. In DFT's layers those groups do crowd each other. The assumption stands in for a real layer's defects and for reactions on top of it, so the groups' amounts can add up to more than a real face holds. One further run has a single group. Where a layer was calculated in two cells, and its lone fragment binds more strongly in the wider one than in the narrower, that gain is left out, as is any smaller repulsion."}, "checks_against_measurements": ["This model missed our pass mark against published processes (70% of each outcome right, and temperatures within 50 K, better than guessing their median and 75% in order). So did an earlier version, whose cases guided its changes. It ran at its own doses, on flat faces, and is fitted to no case, but wasn't built blind to any. Growth counted, self-limited or not, at any temperature that the paper tried, unless one foreign solid stayed favoured. The figures are rev-vdW-DF2's. Its new cases are too few for a pass. Of 6 processes that grew the metal, it grew it in 3, but all of those are just old cases with one more dose. In 6 that grew an oxide or a nitride, it grew no metal, but nothing else either. For 7 precursors, its temperatures of decomposition were a mean 219 K from the published ones (42% of the absolute temperature; +162 K with its sign), or 120 K (23%; +40 K) if their carbon can become graphite, against 85 K for guessing their median. Many of the published ones are only upper bounds, and one is disputed. On the old cases, which are no test of the changes, it grew the metal in 19 of the 24 that did (RPBE in 4, and rev-vdW-DF2 in 2 if every adsorbate crowds every other), and wrongly in 3 of the 11 that didn't. It was off by 78 K (16%; +58 K) in 18 lowest reported temperatures of growth, against 47 K for guessing, and by 267 K (50%; +255 K) in 8 of decomposition, or 126 K (24%; +37 K) with graphite, against 86 K. Temperatures outside 50 to 650 °C count as those ends, and without graphite 9 of the 15 precursors didn't decompose below 650 °C. Most of the processes that grew the metal burn the ligands of Ru, Rh or Ir, and none confirms the model's growth from a chloride, or of a silicide or an aluminide.", "The model also missed our pass mark on published processes for Co, Cu, Ni, Pt, W and four nitrides, with no silicide or aluminide among them. They were listed beforehand, but the model was then changed after runs on closely related cycles, and a few weren't calculated. In rev-vdW-DF2 it grew the metal in 13 of 15 that did (7 if every adsorbate crowds every other, and 4 in RPBE), though two of those were only a Cu precursor's own decomposition. The count stayed at 13 until more of nitrogen's steps were added, which made it 14, but that came after these results had been seen, so the gain is no test. It grew the metal in just 2 of 12 more that had been set aside as poorer tests. It grew a conducting nitride in 2 of 10 that did, and only from 450 °C. Of 28 that gave an oxide, another nitride or nothing, it wrongly grew the conductor in 11 (4 with that crowding), and nothing in 14. With O₂ or O₃ as the only co-reactant, all 12 processes of Co, Cu, Ni and W really gave oxides, but it gave the metal in 7. It was off by a mean 122 K (23% of the absolute temperature; +89 K with its sign) in 11 lowest reported temperatures of growth, most of all on the nitrides, against 79 K for guessing their median. In 11 temperatures of decomposition, many only bounds and none on Cu or Ni, it was off by 264 K (51%; +264 K), or 135 K (26%; +84 K) with graphite, against 66 K. Those figures count as 650 °C the 2 that didn't grow below that, and the 7 that didn't decompose (1 with graphite).", "Against the tabulated enthalpies of 26 whole reactions of 12 precursors (halides, carbonyls and RuO₄), for each molecule of precursor, the mean absolute error was 1.57 eV (47% of the mean size) in rev-vdW-DF2, 1.59 (47%) in r²SCAN+rVV10, 1.94 (57%) in optB88-vdW and 1.76 (52%) in RPBE. Every one was too far uphill in every method, so the methods' spread doesn't show this error. VASP repeated three of them in all but RPBE, and was a further 0.05 to 0.36 eV uphill (2% to 13% of the error). In rev-vdW-DF2, 93 differences between them of over 0.3 eV (5.1 on average) were 15% off, and 95% had the right sign. So rev-vdW-DF2 missed our pass mark (0.5 eV and 15%). For 3 that burn two precursors' ligands, the mean absolute error was 5.53 eV (8.9% of the mean size) in rev-vdW-DF2, 4.46 (7.1%) in r²SCAN+rVV10, 5.67 (9.1%) in optB88-vdW and 4.88 (7.8%) in RPBE. So rev-vdW-DF2 missed our pass mark (the same).", "Against 15 barriers of small molecules on Ru, Rh, Ir and NiAl, derived from measurements (three are those of functionals that match molecular beams, one of them RPBE), the mean absolute error was 0.41 eV (46% of the mean size) in rev-vdW-DF2, 0.50 (55%) in r²SCAN+rVV10, 0.35 (39%) in optB88-vdW and 0.16 (18%) in RPBE. On average rev-vdW-DF2 put the 7 from the gas 0.56 eV (77%) too low, the 5 splittings on the surface 0.29 eV (31%) too low and the 3 recombinations 0.28 eV (22%) too high. In rev-vdW-DF2, 29 differences between them of over 0.2 eV (0.87 on average) were 58% off, and 86% had the right sign. So rev-vdW-DF2 missed our pass mark (0.2 eV and 25%, with differences under 50% off and 85% right in sign). RPBE met it. Trends between faces are barely tested. No measured case had a halogen, a precursor or a large ligand, or was on Mo or a silicide.", "Against 9 binding energies of H, O and small molecules on Ru, Rh and Ir, derived from measurements, the mean absolute error was 0.33 eV (29% of the mean size) in rev-vdW-DF2, 0.49 (43%) in r²SCAN+rVV10, 0.33 (29%) in optB88-vdW and 0.29 (25%) in RPBE. In rev-vdW-DF2, all of them were too strong. RPBE's error is mostly that of NH₃ and two alkanes, which it binds too weakly or not at all. In rev-vdW-DF2, 7 differences between them of over 0.2 eV (0.61 on average) were 25% off, and 100% had the right sign. So rev-vdW-DF2 missed our pass mark (0.2 eV and 25%, with differences under 50% off and 85% right in sign). Trends between faces are barely tested. No measured case had a halogen, a precursor or a large ligand, or was on Mo or a compound."], "this_network": {"fragments": 103, "steps": {"with a saddle": 139, "with no saddle on their lowest proposed path": 7, "with an estimated top": 6, "dropped, since a fragment of theirs falls apart by itself": 1}, "layers": 18}, "how_steps_are_given": "Each functional's list is the reaction energy and the barrier (electronic, in eV), and log10 of the rate constant per second at 200, 300 and 400 °C. All are for the bare face, and count from reactants that lie apart, so crowding changes them. A rate is the constant times each reactant's coverage, and a landing's is for one site at its dose's pressure. The bonds and the prefactor are rev-vdW-DF2's, and the prefactor goes with the electronic barrier at 300 °C. The lists of fastest steps rank only scissions, chosen transfers and desorption, and not additions or most other reverse steps, which may be faster.", "cycle": {"simulation": "rev-vdW-DF2's at 475 °C", "outcome": "self-limited growth, off the film's composition, with solid Si3N4 favoured; the precursor by itself deposits more if its residues can form MoN", "its last cycle's balance for each Mo atom, to two figures, without traces but with side reactions, which an endless supply of gas can make huge": "Mo((CH3)3CN)2(N(CH3)2)2(g) + 8400 SiH2I2(g) → MoSi2(s) + 2 CH3C(CH2)CH3(g) + 1.2 CH3NCH2(g) + 8400 SiI2(g) + 1.6 HCN(g) + 8400 H2(g) + 1.5 I2(g) + 0.6 N2(g) + 0.97 I(g)", "doubt": "For its gases to leave at 475 °C, the model's crowding has to weaken their binding: I2's by at least 1.4 eV. On a real face they may stay, or react in another way.", "route": "One closed route along that cycle's net flows, for one unit of MoSi2. Others run beside it, so its net reaction needn't be the balance.", "net": {"reaction": "Mo((CH3)3CN)2(N(CH3)2)2(g) + 2 SiH2I2(g) → MoSi2(s) + 2 CH3C(CH2)CH3(g) + 2 CH3NCH2(g) + 4 H2(g) + 2 I2(g) + N2(g)", "electronic energy, and free energy at 200, 300 and 400 °C with each gas at 1 bar, in eV": {"rev-vdW-DF2": [4.86, -1.08, -2.14, -3.2], "r²SCAN+rVV10": [5.53, -0.41, -1.47, -2.53], "optB88-vdW": [5.32, -0.62, -1.68, -2.74], "RPBE": [3.81, -2.13, -3.19, -4.25]}, "agreement": "The functionals agree on the sign at 300 °C, where they differ by up to 1.72 eV, or 81% of its mean size.", "by_other_methods": {"about": "Enthalpy at 298 K, partly from measurement. The gases and the solid's free atoms are in each method, in Gaussians, with rev-vdW-DF2's vibrations. The atoms condense by their elements' measured enthalpies of sublimation (CRC Handbook, 2000), and a compound forms from its elements in rev-vdW-DF2. It has no spin–orbit coupling, whose lowering of a heavy atom would put deposition further downhill. No rate or simulation uses it. Against the tabulated enthalpies of 12 reductions of gaseous halides and oxides by H₂, the mean absolute error was 0.46 eV (20% of the mean size) in ωB97M-V, 0.55 (23%) in ωB97M(2) and 0.35 (15%) in CCSD(T). So ωB97M-V missed our pass mark (0.5 eV and 15%). On the 26 reactions by which the slabs' methods were checked, the mean absolute error was 0.72 eV (21% of the mean size) in ωB97M-V, 0.85 (25%) in ωB97M(2) and 0.32 (9.4%) in CCSD(T). On the 3 that burn ligands, the mean absolute error was 1.68 eV (2.7% of the mean size) in ωB97M-V, 1.68 (2.7%) in ωB97M(2) and 0.32 (2.1%) in CCSD(T) (on the 1 that gave a value). No scored case had Rh or Ir.", "enthalpy_at_25_°C_eV": {"ωB97M-V": 2.88, "ωB97M(2)": 3.8}}}, "doses": [{"dose": "Mo((CH3)3CN)2(N(CH3)2)2", "sum": "Mo((CH3)3CN)2(N(CH3)2)2(g) + 2 Si* → MoSi2(s) + 2 CH3C(CH2)CH3(g) + 2 CH3NCH2(g) + 2 H2(g) + 2 N*", "steps": [{"step": "Mo((CH3)3CN)2(N(CH3)2)2(g) → Mo((CH3)3CN)2(N(CH3)2)2*", "rev-vdW-DF2": [-2.28, 0.0, 3.7, 3.6, 3.6], "r²SCAN+rVV10": [-2.6, 0.0, 3.7, 3.6, 3.6], "optB88-vdW": [-2.44, 0.0, 3.7, 3.6, 3.6], "RPBE": [0.24, 0.24, -9.9, -9.1, -8.6]}, {"step": "Mo((CH3)3CN)2(N(CH3)2)2* → Mo((CH3)3CN)2(N(CH3)2)* + N(CH3)2*", "note": "Its lowest proposed path had no saddle. Any further barrier is the height of a pose on that path over the lowest one.", "rev-vdW-DF2": [-1.38, 8.2, 8.9, 9.3], "r²SCAN+rVV10": [-1.34, 0.37, 8.4, 9.0, 9.4], "optB88-vdW": [-1.28, 0.41, 7.9, 8.6, 9.1], "RPBE": [-0.44, 0.77, 4.0, 5.4, 6.4], "log10_prefactor": 12.2}, {"step": "Mo((CH3)3CN)2(N(CH3)2)* → Mo((CH3)3CN)(N(CH3)2)* + (CH3)3CN*", "rev-vdW-DF2": [-1.6, 0.16, 11.6, 11.9, 12.0], "r²SCAN+rVV10": [-1.74, 0.05, 12.7, 12.7, 12.8], "optB88-vdW": [-1.46, 0.18, 11.4, 11.7, 11.9], "RPBE": [-0.98, 0.36, 9.4, 10.1, 10.5], "bonds_at_the_saddle": "Mo–N 2.74 Å", "log10_prefactor": 13.2}, {"step": "Mo((CH3)3CN)(N(CH3)2)* → Mo(N(CH3)2)* + (CH3)3CN*", "note": "Its lowest proposed path had no saddle. Any further barrier is the height of a pose on that path over the lowest one.", "rev-vdW-DF2": [-0.04, 0.42, 10.4, 11.4, 12.0], "r²SCAN+rVV10": [-0.02, 0.48, 9.7, 10.8, 11.5], "optB88-vdW": [-0.06, 0.33, 11.3, 12.1, 12.7], "RPBE": [-0.7, 0.0, 13.0, 13.1, 13.1], "log10_prefactor": 15.0}, {"step": "(CH3)3CN* → CH3C(CH2)(CH3)N* + H*", "times": "2", "rev-vdW-DF2": [0.05, 1.62, -3.8, -1.0, 0.9], "r²SCAN+rVV10": [0.02, 1.71, -4.8, -1.9, 0.2], "optB88-vdW": [0.08, 1.66, -4.3, -1.4, 0.6], "RPBE": [0.12, 1.77, -5.5, -2.4, -0.2], "bonds_at_the_saddle": "C–H 2.17 Å", "log10_prefactor": 13.2}, {"step": "CH3C(CH2)(CH3)N* → CH3C(CH2)CH3* + N*", "times": "2", "rev-vdW-DF2": [-0.22, 1.01, 3.7, 5.5, 6.8], "r²SCAN+rVV10": [-0.3, 1.05, 3.2, 5.1, 6.5], "optB88-vdW": [-0.25, 0.96, 4.3, 6.0, 7.2], "RPBE": [-0.5, 0.77, 6.2, 7.6, 8.6], "bonds_at_the_saddle": "C–N 2.49 Å", "log10_prefactor": 14.4}, {"step": "CH3C(CH2)CH3* → CH3C(CH2)CH3(g)", "times": "2", "rev-vdW-DF2": [1.36, 1.36, 4.0, 6.3, 8.0], "r²SCAN+rVV10": [1.5, 1.5, 2.5, 5.1, 7.0], "optB88-vdW": [1.37, 1.37, 3.9, 6.3, 7.9], "RPBE": [0.46, 0.46, 13.0, 13.1, 13.1], "log10_prefactor": 18.3}, {"step": "Mo(N(CH3)2)* → Mo(CH3NCH2)* + H*", "rev-vdW-DF2": [0.07, 0.8, 5.8, 7.0, 7.9], "r²SCAN+rVV10": [0.11, 0.89, 4.8, 6.2, 7.2], "optB88-vdW": [0.14, 0.87, 5.0, 6.4, 7.3], "RPBE": [0.66, 0.92, 4.5, 5.9, 7.0], "bonds_at_the_saddle": "C–H 1.66 Å", "log10_prefactor": 14.0}, {"step": "Mo(CH3NCH2)* → Mo* + CH3NCH2*", "rev-vdW-DF2": [0.02, 1.53, -2.9, -0.1, 1.8], "r²SCAN+rVV10": [-0.03, 1.6, -3.7, -0.8, 1.3], "optB88-vdW": [0.01, 1.54, -3.0, -0.2, 1.8], "RPBE": [0.03, 1.52, -2.9, -0.1, 1.9], "bonds_at_the_saddle": "Mo–N 3.74 Å", "log10_prefactor": 13.3}, {"step": "N(CH3)2* → CH3NCH2* + H*", "rev-vdW-DF2": [-0.28, 1.46, -1.0, 1.5, 3.2], "r²SCAN+rVV10": [-0.34, 1.46, -1.1, 1.4, 3.2], "optB88-vdW": [-0.23, 1.58, -2.3, 0.4, 2.3], "RPBE": [-0.11, 1.4, -0.4, 2.0, 3.7], "bonds_at_the_saddle": "C–H 1.42 Å", "log10_prefactor": 14.3}, {"step": "CH3NCH2* → CH3NCH2(g)", "times": "2", "rev-vdW-DF2": [2.3, 2.3, -5.1, -1.0, 1.9], "r²SCAN+rVV10": [2.45, 2.45, -6.7, -2.4, 0.7], "optB88-vdW": [2.28, 2.28, -4.9, -0.9, 2.0], "RPBE": [1.19, 1.19, 6.8, 8.8, 10.2], "log10_prefactor": 19.2}, {"step": "2 H* → H2*", "times": "2", "note": "Its top is the highest of several saddles.", "rev-vdW-DF2": [1.01, 1.18, 2.1, 4.3, 6.0], "r²SCAN+rVV10": [1.17, 1.29, 0.9, 3.4, 5.2], "optB88-vdW": [0.96, 1.14, 2.5, 4.7, 6.3], "RPBE": [0.86, 1.11, 2.8, 5.0, 6.5], "bonds_at_the_saddle": "H–H 0.76 Å", "log10_prefactor": 14.8}, {"step": "H2* → H2(g)", "times": "2", "rev-vdW-DF2": [0.06, 0.06, 11.4, 11.4, 11.3], "r²SCAN+rVV10": [0.05, 0.05, 11.5, 11.4, 11.4], "optB88-vdW": [0.07, 0.07, 11.3, 11.2, 11.2], "RPBE": [-0.01, 0.0, 12.2, 12.0, 11.8], "log10_prefactor": 11.9}, {"step": "Mo* → Mo(s)", "reaction_energy_eV": {"rev-vdW-DF2": -1.62, "r²SCAN+rVV10": -1.6, "optB88-vdW": -1.6, "RPBE": -1.41}}, {"step": "1/2 Mo(s) + Si* → 1/2 MoSi2(s)", "times": "2", "reaction_energy_eV": {"rev-vdW-DF2": -0.9, "r²SCAN+rVV10": -0.98, "optB88-vdW": -0.83, "RPBE": -0.88}}]}, {"dose": "SiH2I2", "sum": "2 SiH2I2(g) + 2 N* → 2 H2(g) + 2 I2(g) + N2(g) + 2 Si*", "steps": [{"step": "SiH2I2(g) → SiH2I2*", "times": "2", "rev-vdW-DF2": [-2.07, 0.0, 4.7, 4.6, 4.6], "r²SCAN+rVV10": [-2.1, 0.0, 4.7, 4.6, 4.6], "optB88-vdW": [-1.99, 0.0, 4.7, 4.6, 4.6], "RPBE": [-0.53, 0.0, 4.7, 4.3, 3.8]}, {"step": "SiH2I2* → SiHI2* + H*, with no saddle by assumption", "times": "2", "note": "Many starts of SiH2I2* fell apart as they relaxed on the learned potential PET-MAD, so the simulation lets it split and rejoin with no saddle, beside any path that has one. DFT didn't test that.", "reaction_energy_eV": {"rev-vdW-DF2": -0.4, "r²SCAN+rVV10": -0.47, "optB88-vdW": -0.44, "RPBE": -0.8}}, {"step": "SiHI2* → SiHI* + I*", "times": "2", "rev-vdW-DF2": [-0.58, 0.44, 7.9, 8.7, 9.3], "r²SCAN+rVV10": [-0.57, 0.49, 7.4, 8.3, 8.9], "optB88-vdW": [-0.58, 0.47, 7.5, 8.4, 9.0], "RPBE": [-0.46, 0.48, 7.5, 8.4, 9.0], "bonds_at_the_saddle": "Si–I 2.80 Å", "log10_prefactor": 12.6}, {"step": "SiHI* → SiI* + H*", "times": "2", "rev-vdW-DF2": [-0.25, 0.56, 7.1, 8.1, 8.7], "r²SCAN+rVV10": [-0.31, 0.44, 8.3, 9.1, 9.6], "optB88-vdW": [-0.2, 0.63, 6.3, 7.4, 8.2], "RPBE": [-0.29, 0.33, 9.5, 10.1, 10.5], "bonds_at_the_saddle": "Si–H 1.86 Å", "log10_prefactor": 13.0}, {"step": "SiI* → Si* + I*", "times": "2", "rev-vdW-DF2": [-0.4, 0.46, 7.7, 8.6, 9.2], "r²SCAN+rVV10": [-0.39, 0.61, 6.1, 7.3, 8.1], "optB88-vdW": [-0.33, 0.43, 8.1, 8.9, 9.4], "RPBE": [-0.23, 0.66, 5.6, 6.8, 7.7], "bonds_at_the_saddle": "Si–I 4.07 Å", "log10_prefactor": 12.6}, {"step": "2 H* → H2*", "times": "2", "values": "as above"}, {"step": "H2* → H2(g)", "times": "2", "values": "as above"}, {"step": "2 N* → N2*", "rev-vdW-DF2": [1.48, 2.74, -15.2, -10.2, -6.6], "r²SCAN+rVV10": [1.63, 2.97, -17.7, -12.2, -8.3], "optB88-vdW": [1.47, 2.83, -16.1, -10.9, -7.3], "RPBE": [1.05, 2.72, -14.9, -9.9, -6.4], "bonds_at_the_saddle": "N–N 1.69 Å", "log10_prefactor": 13.9}, {"step": "N2* → N2(g)", "rev-vdW-DF2": [0.49, 0.49, 10.9, 11.6, 12.2], "r²SCAN+rVV10": [0.5, 0.5, 10.7, 11.5, 12.0], "optB88-vdW": [0.5, 0.5, 10.8, 11.6, 12.1], "RPBE": [0.05, 0.05, 13.0, 13.1, 13.1], "log10_prefactor": 15.9}, {"step": "2 I* → I2(g)", "times": "2", "note": "No minimum was found for I2*, whose pieces stand for it.", "rev-vdW-DF2": [3.96, 3.96, -25.6, -18.4, -13.4], "r²SCAN+rVV10": [4.2, 4.2, -28.1, -20.5, -15.1], "optB88-vdW": [3.96, 3.96, -25.6, -18.4, -13.4], "RPBE": [2.94, 2.94, -14.7, -9.4, -5.7], "log10_prefactor": 16.4}]}]}, "competing_reactions": {"fastest_steps_of_each_reactant_and_ligand": {"Mo((CH3)3CN)2(N(CH3)2)2*": [{"step": "Mo((CH3)3CN)2(N(CH3)2)2* → Mo((CH3)3CN)2(N(CH3)2)* + N(CH3)2*", "values": "as above"}, {"step": "Mo((CH3)3CN)2(N(CH3)2)2* → Mo(CH3C(CH2)(CH3)N)((CH3)3CN)(N(CH3)2)2* + H*", "rev-vdW-DF2": [-0.4, 1.08, 2.3, 4.1, 5.3], "r²SCAN+rVV10": [-0.46, 1.14, 1.6, 3.5, 4.8], "optB88-vdW": [-0.18, 1.17, 1.3, 3.2, 4.6], "RPBE": [1.19, 1.46, -1.7, 0.7, 2.4], "bonds_at_the_saddle": "C–H 1.58 Å", "log10_prefactor": 13.5}, {"step": "Mo((CH3)3CN)2(N(CH3)2)2* → Mo((CH3)3CN)2(N(CH3)2)2(g)", "rev-vdW-DF2": [2.28, 2.28, -0.3, 3.7, 6.4], "r²SCAN+rVV10": [2.6, 2.6, -3.8, 0.8, 4.0], "optB88-vdW": [2.44, 2.44, -2.0, 2.3, 5.3], "RPBE": [-0.24, 0.0, 13.0, 13.1, 13.1], "log10_prefactor": 23.7}], "SiH2I2*": [{"step": "SiH2I2* → SiHI2* + H*, with no saddle by assumption", "values": "as above"}, {"step": "SiH2I2* → SiH2I* + I*", "rev-vdW-DF2": [-0.87, 0.44, 8.2, 9.1, 9.6], "r²SCAN+rVV10": [-0.95, 0.45, 8.2, 9.0, 9.6], "optB88-vdW": [-0.92, 0.46, 8.0, 8.9, 9.5], "RPBE": [-1.18, 0.43, 8.4, 9.2, 9.7], "bonds_at_the_saddle": "Si–I 3.46 Å", "log10_prefactor": 13.0}, {"step": "SiH2I2* → SiHI2* + H*", "note": "In DFT further bonds parted beyond its top.", "rev-vdW-DF2": [-0.4, 0.85, 5.2, 6.6, 7.6], "r²SCAN+rVV10": [-0.47, 0.97, 3.9, 5.6, 6.7], "optB88-vdW": [-0.44, 0.89, 4.7, 6.2, 7.3], "RPBE": [-0.8, 0.88, 4.9, 6.3, 7.4], "bonds_at_the_saddle": "Si–H 1.99 Å", "log10_prefactor": 14.1}, {"step": "SiH2I2* → SiH2I2(g)", "rev-vdW-DF2": [2.07, 2.07, -3.8, -0.1, 2.4], "r²SCAN+rVV10": [2.1, 2.1, -4.2, -0.4, 2.2], "optB88-vdW": [1.99, 1.99, -2.9, 0.6, 3.0], "RPBE": [0.53, 0.53, 12.6, 13.1, 13.1], "log10_prefactor": 18.1}], "(CH3)3CN*": [{"step": "(CH3)3CN* → CH3C(CH2)(CH3)N* + H*", "values": "as above"}], "N(CH3)2*": [{"step": "N(CH3)2* → CH3NCH2* + H*", "values": "as above"}]}, "the_precursor_alone": {"about": "One dose and purge of the precursor on the clean face at 400 °C, in rev-vdW-DF2's simulation.", "gases_given_off_less_taken_up_per_nm2": {"H2(g)": 30, "HCN(g)": 16, "CH3C(CH2)CH3(g)": 15, "Mo((CH3)3CN)2(N(CH3)2)2(g)": -7.5, "CH3NCH2(g)": 5.6, "C2H2(g)": 0.0096}, "left_on_each_nm2": {"N*": 7.5, "CCC*": 0.71, "CN*": 0.2}, "one_of_its_routes": "1/4 Mo5Si3(s) + Mo((CH3)3CN)2(N(CH3)2)2(g) → 3/4 Mo3Si(s) + 2 CH3C(CH2)CH3(g) + 2 CH3NCH2(g) + 2 H2(g) + 2 N*", "steps": [{"step": "Mo((CH3)3CN)2(N(CH3)2)2(g) → Mo((CH3)3CN)2(N(CH3)2)2*", "values": "as above"}, {"step": "Mo((CH3)3CN)2(N(CH3)2)2* → Mo((CH3)3CN)2(N(CH3)2)* + N(CH3)2*", "values": "as above"}, {"step": "Mo((CH3)3CN)2(N(CH3)2)* → Mo((CH3)3CN)(N(CH3)2)* + (CH3)3CN*", "values": "as above"}, {"step": "Mo((CH3)3CN)(N(CH3)2)* → Mo(N(CH3)2)* + (CH3)3CN*", "values": "as above"}, {"step": "(CH3)3CN* → CH3C(CH2)(CH3)N* + H*", "times": "2", "values": "as above"}, {"step": "CH3C(CH2)(CH3)N* → CH3C(CH2)CH3* + N*", "times": "2", "values": "as above"}, {"step": "CH3C(CH2)CH3* → CH3C(CH2)CH3(g)", "times": "2", "values": "as above"}, {"step": "Mo(N(CH3)2)* → Mo(CH3NCH2)* + H*", "values": "as above"}, {"step": "Mo(CH3NCH2)* → Mo* + CH3NCH2*", "values": "as above"}, {"step": "Mo* → Mo(s)", "values": "as above"}, {"step": "Mo(N(CH3)2)* + N(CH3)2* → Mo(N(CH3)2)2*", "rev-vdW-DF2": [0.45, 0.98, 2.9, 4.7, 6.0], "r²SCAN+rVV10": [0.46, 1.01, 2.6, 4.5, 5.8], "optB88-vdW": [0.49, 0.96, 3.2, 5.0, 6.2], "RPBE": [0.73, 0.85, 4.4, 5.9, 7.0], "bonds_at_the_saddle": "Mo–N 3.44 Å", "log10_prefactor": 13.4}, {"step": "Mo(N(CH3)2)2* → Mo(CH3NCH2)(N(CH3)2)* + H*", "rev-vdW-DF2": [-0.5, 0.58, 7.9, 8.8, 9.4], "r²SCAN+rVV10": [-0.48, 0.65, 7.2, 8.2, 8.9], "optB88-vdW": [-0.49, 0.64, 7.3, 8.3, 9.0], "RPBE": [-0.46, 0.64, 7.3, 8.3, 9.0], "bonds_at_the_saddle": "C–H 1.59 Å", "log10_prefactor": 13.9}, {"step": "Mo(CH3NCH2)(N(CH3)2)* → Mo(N(CH3)2)* + CH3NCH2*", "rev-vdW-DF2": [-0.23, 2.5, 4.4, 5.7], "r²SCAN+rVV10": [-0.32, 1.04, 2.2, 4.1, 5.5], "optB88-vdW": [-0.23, 1.03, 2.3, 4.2, 5.6], "RPBE": [0.97, 2.9, 4.8, 6.0], "bonds_at_the_saddle": "Mo–N 2.66 Å", "log10_prefactor": 13.3}, {"step": "CH3NCH2* → CH3NCH2(g)", "times": "2", "values": "as above"}, {"step": "2 H* → H2*", "times": "2", "values": "as above"}, {"step": "H2* → H2(g)", "times": "2", "values": "as above"}, {"step": "3/4 Mo5Si3(s) → 5/4 Mo3Si(s) + Si*", "times": "3/5", "reaction_energy_eV": {"rev-vdW-DF2": 0.93, "r²SCAN+rVV10": 1.01, "optB88-vdW": 0.9, "RPBE": 0.94}}, {"step": "5/3 Mo(s) + Si* → 1/3 Mo5Si3(s)", "times": "3/5", "reaction_energy_eV": {"rev-vdW-DF2": -1.21, "r²SCAN+rVV10": -1.34, "optB88-vdW": -1.14, "RPBE": -1.21}}]}, "by_thermodynamics": {"about": "Each reactant's most favourable overall reaction by itself or with the film, whatever its rate, among the calculated solids and this network's gases, by rev-vdW-DF2's free energy at 300 °C.", "Mo((CH3)3CN)2(N(CH3)2)2": {"reaction": "19/7 Mo5Si3(s) + Mo((CH3)3CN)2(N(CH3)2)2(g) → 18/7 MoSi2(s) + Si3N4(s) + 12 MoC(s) + 15 H2(g)", "electronic energy, and free energy at 200, 300 and 400 °C with each gas at 1 bar, in eV": {"rev-vdW-DF2": [-3.82, -13.99, -15.39, -16.83], "r²SCAN+rVV10": [-2.81, -12.99, -14.38, -15.83], "optB88-vdW": [-3.96, -14.14, -15.53, -16.98], "RPBE": [1.77, -8.41, -9.8, -11.25]}, "agreement": "The functionals agree on the sign at 300 °C, where they differ by up to 5.73 eV, or 42% of its mean size."}, "SiH2I2": {"reaction": "1/14 Mo5Si3(s) + SiH2I2(g) → 5/14 MoSi2(s) + 1/2 SiI4(g) + H2(g)", "electronic energy, and free energy at 200, 300 and 400 °C with each gas at 1 bar, in eV": {"rev-vdW-DF2": [-0.55, -0.57, -0.6], "r²SCAN+rVV10": [-0.36, -0.52, -0.55, -0.58], "optB88-vdW": [-0.28, -0.44, -0.47, -0.5], "RPBE": [-0.21, -0.4, -0.43]}}}, "decomposition_in_the_gas": {"method": "Single points in Gaussian bases in our DFT code, on PBE0-D3(BJ) structures, for the single steps that a search with the learned potential OrbMol-v2 found likeliest. Saddles have transition-state theory's rates, and bonds that break without one a ceiling, from rejoining at every collision. The rates are for 10 Pa of the vapour in 100 Pa of N2, and are forward ones alone, so less is lost where the products rejoin. Surfaces, chains and routes of several steps aren't counted, and can be far faster. Against 5 measured rates of silanes' and aluminium alkyls' eliminations at high pressure, the rates were off by a mean factor of 18.1 in ωB97M-V, 19.8 in PBE0-D3(BJ) and 86.0 in r²SCAN-D4. As free-energy barriers, in ωB97M-V, 8 differences between them of over 0.2 eV (0.68 on average) were 29% off, and 100% had the right sign. So ωB97M-V missed our pass mark (tenfold, with differences under 50% off and 85% right in sign). No transition metal's rate was checked, nor the slowing at low pressure. These rates aren't in the simulation.", "Mo((CH3)3CN)2(N(CH3)2)2": {"fastest_at_400_°C": "Mo((CH3)3CN)2(N(CH3)2)2 → Mo(CH3C(CH3)N)((CH3)3CN)(N(CH3)2)2 + CH3", "log10 of a ceiling on the calculated channels' forward rate per second at 200, 300 and 400 °C": {"ωB97M-V": [-6.4, -2.9, 0.1], "PBE0-D3(BJ)": [-5.2, -2.0, 0.5], "r²SCAN-D4": [-5.2, -1.6, 1.5], "ωB97M(2)": [-6.3, -3.0, -0.6]}}, "SiH2I2": {"fastest_at_400_°C": "SiH2I2 → SiHI + HI", "log10 of the calculated channels' forward rate per second at 200, 300 and 400 °C": {"ωB97M-V": [-13.2, -8.7, -5.7], "PBE0-D3(BJ)": [-14.2, -9.5, -6.2], "r²SCAN-D4": [-14.1, -9.3, -6.1], "ωB97M(2)": [-13.8, -9.3, -6.1], "CCSD(T)": [-13.5, -9.0, -5.8]}}}}, "simulated_growth": {"about": "Simulated every 25 °C. Growth is the metal's atoms a nm² in the last cycle, and counts from 0.15. It's unlimited, as in chemical vapour deposition, if it's over 30 or if a dose of the precursor by itself still deposits over a quarter as much after 200 to 1,900 s of it, on the shared steps, which lack any traps or routes that this cycle's add. That deposit may then still be changing, by tenfold or more. What one reactant deposits otherwise is named at about that share, and etching is a net loss of the metal. Such rates assume an endless supply of gas. Self-limited growth needn't be saturated, since the cycle may clear the residues that stop a reactant by itself. A window is where growth is self-limited, the metal's share of the deposit is within 9 at.% of the film's, the precursor doesn't go on depositing with its residues, and no foreign solid is named. One is named only if it's favoured at the end of every dose (in unlimited growth, of the precursor's), among the elements and the incomplete set of compounds, nearly all binary, that were calculated. The face also has to hold over one atom a nm² of each of its foreign elements, even if only in whole ligands, so a solid may be favoured within a window too. Of several, the one that gains most for each of its atoms is named, though another may be more stable. All four functionals put every checked deposition from a halide, a carbonyl or RuO4 too far uphill, by about half of its enthalpy's mean size, so a lack of growth, or etching, may be false even where they agree.", "doubt": "Any metal from the precursor by itself grows at this compound face's rates, though it would soon cover the face, so such growth may be false. The precursor's carbon has no sink in the model's main runs, so any that stays shuts the face, and limits the growth by assumption. A lack of deposition by the precursor alone, or a window's upper end, is therefore no sign that it's stable. In the other limit, if its carbon can also become graphite with no barrier, which may be too easy, the precursor alone first goes on depositing at 475 °C in rev-vdW-DF2. Only bare C atoms and chains become graphite, so any other fragments can jam the face, and delay that by over 100 K. Near or below the simulated amounts of N*, DFT's layers rebuild the face or react, so their saturation is unsure, and a real face may go on reacting.", "rev-vdW-DF2": {"outcomes": {"50 °C": "no growth of Mo5Si3, with solid Si3N4 favoured", "75 to 100 °C": "no growth of Mo5Si3, with solid SiC favoured", "125 to 450 °C": "no growth of Mo5Si3, with solid Si3N4 favoured", "475 to 500 °C": "self-limited growth, off the film's composition, with solid Si3N4 favoured; the precursor by itself deposits more if its residues can form MoN", "525 to 550 °C": "self-limited growth, off the film's composition, with solid Si3N4 favoured", "575 to 650 °C": "unlimited growth, off the film's composition, with solid C favoured"}, "°C": [100, 150, 200, 250, 300, 350, 400], "Mo in a cycle": [0, 0, 0.0064, 0, 0, 0, 0.0055], "Si in a cycle": [0, 0, 0.013, 0.006, 0, 0, 0.011], "Mo from the precursor alone, with no sink for its carbon": [0, 0, 0, 0.012, 0.012, 0, 0], "Mo from the precursor alone, if its residues can form solids, and its carbon graphite, with no barrier": [0, 0, 0, 0.018, 0.01, 0, 0], "still_changing_in_the_last_cycle": "225 to 275 °C", "earlier_cycles_that_did_grow_where_the_last_doesn't,_if_ten_or_more": {"250 °C": 19, "275 °C": 25, "300 °C": 22, "325 °C": 16, "350 °C": 12}, "C left in broken ligands by its first dose": [1.6, 0.53, 1.6, 2.5, 1.6, 1.6, 2.3], "at_400_°C_where_the_cycles_give_no_growth": {"left_on_each_nm2": {"Si*": 18, "N*": 15}, "most_limiting_step": "2 N* → N2*, in the dose and purge of SiH2I2. Its barrier on the bare face is 2.74 eV. Made ten times faster both ways, it raises the growth a few cycles later from 0.0055 to 0.052, the most of 35 tried that pile up no residue. Over the last 20 of 200 more cycles the mean growth is 0.052 with that haste, and 0.0053 without."}}, "r²SCAN+rVV10": {"outcomes": {"50 to 75 °C": "no growth of Mo5Si3, with solid Si3N4 favoured", "100 to 175 °C": "no growth of Mo5Si3, with solid SiC favoured", "200 to 525 °C": "no growth of Mo5Si3, with solid Si3N4 favoured", "550 °C": "self-limited growth, off the film's composition, with solid Si3N4 favoured", "575 °C": "self-limited growth, off the film's composition, with solid Si3N4 favoured; the precursor by itself deposits more if its residues can form MoN", "600 to 625 °C": "self-limited growth, off the film's composition, with solid Si3N4 favoured", "650 °C": "unlimited growth, off the film's composition, with solid Si3N4 favoured"}, "°C": [100, 150, 200, 250, 300, 350, 400], "Mo in a cycle": [0, 0, 0, 0.015, 0, 0, 0], "Si in a cycle": [0, 0, 0, 0.031, 0.0065, 0, 0], "Mo from the precursor alone, with no sink for its carbon": [0, 0, 0, 0, 0.014, 0, 0], "Mo from the precursor alone, if its residues can form solids, and its carbon graphite, with no barrier": [0, 0, 0, 0, 0.021, 0.018, 0], "still_changing_in_the_last_cycle": "75 and 275 to 300 °C", "earlier_cycles_that_did_grow_where_the_last_doesn't,_if_ten_or_more": {"300 °C": 15, "325 °C": 13, "350 °C": 11, "375 °C": 10}, "C left in broken ligands by its first dose": [1.5, 0.083, 0.22, 1.0, 1.1, 1.7, 1.5], "at_400_°C_where_the_cycles_give_no_growth": {"left_on_each_nm2": {"Si*": 15, "N*": 13, "CCC*": 0.54}, "most_limiting_step": "2 N* → N2*, in the dose and purge of SiH2I2. Its barrier on the bare face is 2.97 eV. Made ten times faster both ways, it raises the growth a few cycles later from 0.00012 to 0.0006, the most of 1 tried that pile up no residue. Over the last 20 of 200 more cycles the mean growth is 0.00064 with that haste, and 0.00012 without."}}, "optB88-vdW": {"outcomes": {"50 °C": "no growth of Mo5Si3, with solid Si3N4 favoured", "75 to 150 °C": "no growth of Mo5Si3, with solid SiC favoured", "175 to 475 °C": "no growth of Mo5Si3, with solid Si3N4 favoured", "500 °C": "unlimited growth, off the film's composition, with solid Si3N4 favoured", "525 to 550 °C": "unlimited growth, off the film's composition, with solid Si3N4 favoured; the precursor by itself deposits more if its residues can form MoN", "575 to 650 °C": "unlimited growth, off the film's composition, with solid Si3N4 favoured"}, "°C": [100, 150, 200, 250, 300, 350, 400], "Mo in a cycle": [0, 0, 0.016, 0.021, 0, 0, 0], "Si in a cycle": [0, 0, 0.032, 0.042, 0, 0, 0], "Mo from the precursor alone, with no sink for its carbon": [0, 0, 0, 0.026, 0.028, 0, 0], "Mo from the precursor alone, if its residues can form solids, and its carbon graphite, with no barrier": [0, 0, 0, 0.02, 0.023, 0, 0], "still_changing_in_the_last_cycle": "225 to 275 °C", "earlier_cycles_that_did_grow_where_the_last_doesn't,_if_ten_or_more": {"275 °C": 15, "300 °C": 16, "325 °C": 14, "350 °C": 11}, "C left in broken ligands by its first dose": [1.4, 0.45, 0.97, 1.6, 1.2, 0.98, 0.98], "at_400_°C_where_the_cycles_give_no_growth": {"left_on_each_nm2": {"N*": 15, "Si*": 14, "CCC*": 0.052}, "most_limiting_step": "The face is still slowly filling with N, of which the doses remove less than they bring."}}, "RPBE": {"outcomes": {"50 to 650 °C": "no growth of Mo5Si3"}, "°C": [100, 150, 200, 250, 300, 350, 400], "Mo in a cycle": [0, 0, 0, 0, 0, 0, 0], "Si in a cycle": [0.042, 0, 0, 0, 0, 0, 0], "Mo from the precursor alone, with no sink for its carbon": [0, 0, 0, 0, 0, 0, 0], "Mo from the precursor alone, if its residues can form solids, and its carbon graphite, with no barrier": [0, 0, 0, 0, 0, 0, 0], "C left in broken ligands by its first dose": [0, 0, 0, 0, 0, 0, 0], "at_400_°C_where_the_cycles_give_no_growth": {"left_on_each_nm2": {"Si*": 12}}}, "rev-vdW-DF2, if every adsorbate crowds every other": {"50 to 100 °C": "no growth of Mo5Si3", "125 to 425 °C": "no growth of Mo5Si3, with solid Si3N4 favoured", "450 °C": "no growth of Mo5Si3", "475 to 575 °C": "no growth of Mo5Si3; the precursor by itself deposits more if its residues can form MoN", "600 to 650 °C": "no growth of Mo5Si3"}, "rev-vdW-DF2, if a metal atom can join or leave the film with one halogen, as at a kink": {"50 °C": "no growth of Mo5Si3, with solid Si3N4 favoured", "75 to 100 °C": "no growth of Mo5Si3, with solid SiC favoured", "125 to 450 °C": "no growth of Mo5Si3, with solid Si3N4 favoured", "475 to 500 °C": "self-limited growth, off the film's composition, with solid Si3N4 favoured; the precursor by itself deposits more if its residues can form MoN", "525 to 550 °C": "self-limited growth, off the film's composition, with solid Si3N4 favoured", "575 to 650 °C": "unlimited growth, off the film's composition, with solid C favoured"}}, "one_simulated_cycle": {"about": "Cycle 9 of rev-vdW-DF2's simulation at 475 °C, on each nm². Only the largest amounts are given.", "doses": [{"dose": "Mo((CH3)3CN)2(N(CH3)2)2", "gases_given_off_less_taken_up": {"H2(g)": 1.6, "CH3C(CH2)CH3(g)": 1.0, "HCN(g)": 0.79, "CH3NCH2(g)": 0.61, "Mo((CH3)3CN)2(N(CH3)2)2(g)": -0.51, "N2(g)": 0.1}, "left_after_its_purge": {"N*": 15, "Si*": 13}, "change_in_solids": {"MoSi2(s)": 0.51}}, {"dose": "SiH2I2", "gases_given_off_less_taken_up": {"SiH2I2(g)": -4300, "H2(g)": 4300, "SiI2(g)": 4300, "I2(g)": 0.76, "I(g)": 0.49, "N2(g)": 0.2, "HCN(g)": 0.0099}, "left_after_its_purge": {"N*": 14, "Si*": 14}, "change_in_solids": {}}]}, "simulated_window_up_to_400_°C": {"rev-vdW-DF2": "none", "r²SCAN+rVV10": "none", "optB88-vdW": "none", "RPBE": "none", "agreement": "No functional has one.", "rev-vdW-DF2, if every adsorbate crowds every other": "none", "rev-vdW-DF2, if a metal atom can join or leave the film with one halogen, as at a kink": "none"}}